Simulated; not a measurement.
{"series": "Added H atoms in amorphous In–Si oxide (In:Si = 5:1)", "what_changes": "the site", "about": "These values are gathered from the members' own records, and the series may have further members that aren't given here. A pair of members is compared in the methods that have both. The methods disagree on it if two put it in opposite orders, each by more than any stated margin, and it's otherwise too close to tell if one is within that margin. Signs are counted likewise. A percentage is null where the mean size is within the margin. Agreement between methods doesn't show that they're right.", "quantities": [{"quantity": "the level (+1/−1) from the conduction edge, in eV", "methods_and_checks": ["Plane-wave PAW DFT, in periodic amorphous cells of 52 to 72 metal atoms that a learned potential quenched and r²SCAN relaxed. r²SCAN found the structures, and the hybrids are single points there. DD-PBE0 has 1/ε∞ of exact exchange, and HISS is a double range-separated hybrid. \"HSE06, relaxed\" is no single point, but has each structure converged again in HSE06. At each charge DFT relaxed starting structures about the site, and for a full shell that stayed there a learned potential proposed more. The lowest form at the site was taken, which needn't be the lowest in the cell. Where hops were searched, it then settled, step by step, into any lower minimum that it reaches with its electrons kept, either over less than 0.2 eV or, if that minimum is no hop away, by a way no higher than its lowest hop. Values are for the settled form unless they say otherwise. H was searched throughout one sphere, of radius 3.5 Å about an O, so its forms lie at different places. At +1 it's a hydroxyl. At −1 it was searched as H⁻ on metal, and separately as a hydroxyl beside two electrons that metals trap within 4.2 Å of the H, and a level takes the lower of those in each method unless it says otherwise. That second search mostly began by drawing two metals together as the O between them made way, or by making room for a lone pair on any Sn, Sb or Ge. It had no learned potential, hops or settling, so how fast its form arises is unknown, and charge 0 wasn't started from it. A formation energy has the Fermi level at the conduction edge, counts O from ½O₂ and H from ½H₂ at rest, and has Kumagai and Oba's correction for a charge's images. A level (q/q′) is the Fermi level at which those charges tie. Levels are counted from the same method's conduction edge in the perfect cell, with its atoms at rest, so a negative one is in the gap and a positive one in the band. A site that has no such form, as one that traps nothing, has no value. A random sample of defects was repeated, across some tens of amorphous oxides of In or Sn with various other cations. From each method's conduction edge, 136 levels lay on average 0.53 eV higher in r²SCAN than in the RPA with G₀W₀'s edge, and 0.38 higher in HSE06 (20 and 14% of G₀W₀'s gap). DD-PBE0's and HISS's differed from the RPA's by 2 and 4% of it (root mean squares), though their gaps are 19 and 23% wider. None of those was a one-electron level, or that of a hydroxyl's own search. Shallow forms may ionise in a larger cell. Nothing that this method gives for defects in this film has been checked against measurements. Against six measured amorphous oxides with Sn or Mg, HSE06's gaps were on average 31% too narrow, and HISS's and DD-PBE0's 12 and 15% off (root mean squares). What follows is of the same method in oxides of In, Ga and Zn alone. We found no measured thermodynamic level or formation energy of this defect in an amorphous film, so those and their trends with composition are unchecked. r²SCAN and HSE06 make H a shallow donor in crystalline ZnO, In₂O₃ and β-Ga₂O₃, as H or muonium is observed to be, while DD-PBE0 and HISS put its (+1/−1) level 0.3 eV under β-Ga₂O₃'s conduction edge. In dense amorphous InGaZnO₄ each method makes the lowest H⁺ stabler than the lowest H⁻ up to the conduction edge, in all eight cells, and in HSE06 no neutral atom was stable at any of 58 sites, as measured carriers and muons imply. A hydroxyl beside two trapped electrons, which was searched after that check, is stabler than the cell's lowest H⁺ at the edge in one of them in DD-PBE0 and HISS, and in none in r²SCAN or HSE06. With no bar set, H⁻'s filled level there (at the 50 or so sites where it stood out from the valence band) was on average 27% shallower in HSE06 than a measured state that grows with H but may be OH's, and 3 to 6% deeper in HISS and DD-PBE0. Five of hydrogen's harmonic wavenumbers in crystalline ZnO and In₂O₃ were 5.3% from measured ones in r²SCAN (root mean square, with the stretches' anharmonicity taken out), which just misses our bar of 5%. HSE06's gap of amorphous InGaZnO₄ is 21% under measured ones, and DD-PBE0's and HISS's are 8 to 9% over."], "members": [{"member": "cell 1, site 109", "r²SCAN": 1.28, "HSE06": 1.16, "DD-PBE0": 0.77, "HISS": 0.8}, {"member": "cell 1, site 111", "note": "Its trapped form is shallow in r²SCAN.", "r²SCAN": 0.97, "HSE06": 0.84, "DD-PBE0": 0.47, "HISS": 0.59, "HSE06, relaxed": 0.78}, {"member": "cell 1, site 68", "note": "Its trapped form is shallow in r²SCAN.", "r²SCAN": 0.97, "HSE06": 0.77, "DD-PBE0": 0.39, "HISS": 0.45, "HSE06, relaxed": 0.73}, {"member": "cell 2, site 101", "note": "Its trapped form is shallow in r²SCAN.", "r²SCAN": 1.11, "HSE06": 0.94, "DD-PBE0": 0.56, "HISS": 0.63, "HSE06, relaxed": 0.88}, {"member": "cell 2, site 64", "r²SCAN": 0.97, "HSE06": 0.81, "DD-PBE0": 0.43, "HISS": 0.55, "HSE06, relaxed": 0.76}, {"member": "cell 2, site 80", "note": "Its trapped form is shallow in r²SCAN.", "r²SCAN": 1.27, "HSE06": 1.1, "DD-PBE0": 0.73, "HISS": 0.85, "HSE06, relaxed": 1.05}, {"member": "cell 3, site 75", "note": "Its trapped form is shallow in r²SCAN.", "r²SCAN": 0.65, "HSE06": 0.48, "DD-PBE0": 0.11, "HISS": 0.23, "HSE06, relaxed": 0.44}, {"member": "cell 3, site 82", "r²SCAN": 0.58, "HSE06": 0.38, "DD-PBE0": 0.02, "HISS": 0.16, "HSE06, relaxed": 0.33}, {"member": "cell 3, site 83", "r²SCAN": 0.82, "HSE06": 0.66, "DD-PBE0": 0.29, "HISS": 0.44, "HSE06, relaxed": 0.63}, {"member": "cell 4, site 118", "note": "Its trapped form is shallow in r²SCAN.", "r²SCAN": 0.73, "HSE06": 0.52, "DD-PBE0": 0.14, "HISS": 0.23, "HSE06, relaxed": 0.45}, {"member": "cell 4, site 76", "note": "Its trapped form is shallow in r²SCAN.", "r²SCAN": 0.68, "HSE06": 0.56, "DD-PBE0": 0.18, "HISS": 0.29, "HSE06, relaxed": 0.53}, {"member": "cell 4, site 80", "r²SCAN": 0.98, "HSE06": 0.87, "DD-PBE0": 0.5, "HISS": 0.62, "HSE06, relaxed": 0.8}, {"member": "cell 5, site 101", "note": "Its trapped form is shallow in r²SCAN.", "r²SCAN": 0.79, "HSE06": 0.69, "DD-PBE0": 0.32, "HISS": 0.42, "HSE06, relaxed": 0.64}, {"member": "cell 5, site 129", "note": "Its trapped form is shallow in r²SCAN.", "r²SCAN": 0.94, "HSE06": 0.81, "DD-PBE0": 0.43, "HISS": 0.51, "HSE06, relaxed": 0.75}, {"member": "cell 5, site 87", "note": "Its trapped form is shallow in r²SCAN.", "r²SCAN": 0.76, "HSE06": 0.56, "DD-PBE0": 0.18, "HSE06, relaxed": 0.53}, {"member": "cell 6, site 103", "r²SCAN": 0.73, "HSE06": 0.57, "DD-PBE0": 0.18, "HISS": 0.27, "HSE06, relaxed": 0.53}, {"member": "cell 6, site 119", "r²SCAN": 0.73, "HSE06": 0.69, "DD-PBE0": 0.32, "HISS": 0.51, "HSE06, relaxed": 0.63}, {"member": "cell 6, site 98", "r²SCAN": 1.3, "HSE06": 1.13, "DD-PBE0": 0.75, "HISS": 0.86, "HSE06, relaxed": 1.08}]}, {"quantity": "the level (+1/−1) from the conduction edge once each charge has made the most downhill of its lowest few hops, if any, in eV", "methods_and_checks": ["Plane-wave PAW DFT, in periodic amorphous cells of 52 to 72 metal atoms that a learned potential quenched and r²SCAN relaxed. r²SCAN found the structures, and the hybrids are single points there. DD-PBE0 has 1/ε∞ of exact exchange, and HISS is a double range-separated hybrid. \"HSE06, relaxed\" is no single point, but has each structure converged again in HSE06. At each charge DFT relaxed starting structures about the site, and for a full shell that stayed there a learned potential proposed more. The lowest form at the site was taken, which needn't be the lowest in the cell. Where hops were searched, it then settled, step by step, into any lower minimum that it reaches with its electrons kept, either over less than 0.2 eV or, if that minimum is no hop away, by a way no higher than its lowest hop. Values are for the settled form unless they say otherwise. H was searched throughout one sphere, of radius 3.5 Å about an O, so its forms lie at different places. At +1 it's a hydroxyl. At −1 it was searched as H⁻ on metal, and separately as a hydroxyl beside two electrons that metals trap within 4.2 Å of the H, and a level takes the lower of those in each method unless it says otherwise. That second search mostly began by drawing two metals together as the O between them made way, or by making room for a lone pair on any Sn, Sb or Ge. It had no learned potential, hops or settling, so how fast its form arises is unknown, and charge 0 wasn't started from it. A formation energy has the Fermi level at the conduction edge, counts O from ½O₂ and H from ½H₂ at rest, and has Kumagai and Oba's correction for a charge's images. A level (q/q′) is the Fermi level at which those charges tie. Levels are counted from the same method's conduction edge in the perfect cell, with its atoms at rest, so a negative one is in the gap and a positive one in the band. A site that has no such form, as one that traps nothing, has no value. A random sample of defects was repeated, across some tens of amorphous oxides of In or Sn with various other cations. From each method's conduction edge, 136 levels lay on average 0.53 eV higher in r²SCAN than in the RPA with G₀W₀'s edge, and 0.38 higher in HSE06 (20 and 14% of G₀W₀'s gap). DD-PBE0's and HISS's differed from the RPA's by 2 and 4% of it (root mean squares), though their gaps are 19 and 23% wider. None of those was a one-electron level, or that of a hydroxyl's own search. Shallow forms may ionise in a larger cell. Nothing that this method gives for defects in this film has been checked against measurements. Against six measured amorphous oxides with Sn or Mg, HSE06's gaps were on average 31% too narrow, and HISS's and DD-PBE0's 12 and 15% off (root mean squares). What follows is of the same method in oxides of In, Ga and Zn alone. We found no measured thermodynamic level or formation energy of this defect in an amorphous film, so those and their trends with composition are unchecked. r²SCAN and HSE06 make H a shallow donor in crystalline ZnO, In₂O₃ and β-Ga₂O₃, as H or muonium is observed to be, while DD-PBE0 and HISS put its (+1/−1) level 0.3 eV under β-Ga₂O₃'s conduction edge. In dense amorphous InGaZnO₄ each method makes the lowest H⁺ stabler than the lowest H⁻ up to the conduction edge, in all eight cells, and in HSE06 no neutral atom was stable at any of 58 sites, as measured carriers and muons imply. A hydroxyl beside two trapped electrons, which was searched after that check, is stabler than the cell's lowest H⁺ at the edge in one of them in DD-PBE0 and HISS, and in none in r²SCAN or HSE06. With no bar set, H⁻'s filled level there (at the 50 or so sites where it stood out from the valence band) was on average 27% shallower in HSE06 than a measured state that grows with H but may be OH's, and 3 to 6% deeper in HISS and DD-PBE0. Five of hydrogen's harmonic wavenumbers in crystalline ZnO and In₂O₃ were 5.3% from measured ones in r²SCAN (root mean square, with the stretches' anharmonicity taken out), which just misses our bar of 5%. HSE06's gap of amorphous InGaZnO₄ is 21% under measured ones, and DD-PBE0's and HISS's are 8 to 9% over."], "members": [{"member": "cell 1, site 109", "r²SCAN": 1.28, "HSE06": 1.16, "DD-PBE0": 0.77, "HISS": 0.8}, {"member": "cell 1, site 111", "note": "Its trapped form is shallow in r²SCAN.", "r²SCAN": 0.97, "HSE06": 0.84, "DD-PBE0": 0.47, "HISS": 0.59, "HSE06, relaxed": 0.78}, {"member": "cell 1, site 68", "note": "Its trapped form is shallow in r²SCAN.", "r²SCAN": 1.01, "HSE06": 0.81, "DD-PBE0": 0.44, "HISS": 0.51, "HSE06, relaxed": 0.78}, {"member": "cell 2, site 101", "note": "Its trapped form is shallow in r²SCAN.", "r²SCAN": 1.11, "HSE06": 0.94, "DD-PBE0": 0.56, "HISS": 0.63, "HSE06, relaxed": 0.88}, {"member": "cell 2, site 64", "r²SCAN": 0.97, "HSE06": 0.81, "DD-PBE0": 0.43, "HISS": 0.55, "HSE06, relaxed": 0.76}, {"member": "cell 2, site 80", "note": "Its trapped form is shallow in r²SCAN.", "r²SCAN": 1.27, "HSE06": 1.1, "DD-PBE0": 0.73, "HISS": 0.85, "HSE06, relaxed": 1.05}, {"member": "cell 3, site 75", "note": "Its trapped form is shallow in r²SCAN.", "r²SCAN": 0.65, "HSE06": 0.48, "DD-PBE0": 0.11, "HISS": 0.23, "HSE06, relaxed": 0.44}, {"member": "cell 3, site 82", "r²SCAN": 0.58, "HSE06": 0.38, "DD-PBE0": 0.02, "HISS": 0.16, "HSE06, relaxed": 0.33}, {"member": "cell 3, site 83", "r²SCAN": 0.82, "HSE06": 0.66, "DD-PBE0": 0.29, "HISS": 0.44, "HSE06, relaxed": 0.63}, {"member": "cell 4, site 118", "note": "Its trapped form is shallow in r²SCAN.", "r²SCAN": 1.03, "HSE06": 0.8, "DD-PBE0": 0.42, "HISS": 0.47, "HSE06, relaxed": 0.74}, {"member": "cell 4, site 76", "note": "Its trapped form is shallow in r²SCAN.", "r²SCAN": 0.84, "HSE06": 0.74, "DD-PBE0": 0.36, "HISS": 0.47, "HSE06, relaxed": 0.7}, {"member": "cell 4, site 80", "r²SCAN": 1.17, "HSE06": 0.94, "DD-PBE0": 0.55, "HISS": 0.57, "HSE06, relaxed": 0.88}, {"member": "cell 5, site 101", "note": "Its trapped form is shallow in r²SCAN.", "r²SCAN": 0.79, "HSE06": 0.69, "DD-PBE0": 0.32, "HISS": 0.42, "HSE06, relaxed": 0.64}, {"member": "cell 5, site 129", "note": "Its trapped form is shallow in r²SCAN.", "r²SCAN": 0.94, "HSE06": 0.81, "DD-PBE0": 0.43, "HISS": 0.51, "HSE06, relaxed": 0.75}, {"member": "cell 5, site 87", "note": "Its trapped form is shallow in r²SCAN.", "r²SCAN": 0.81, "HSE06": 0.67, "DD-PBE0": 0.29, "HISS": 0.38, "HSE06, relaxed": 0.65}, {"member": "cell 6, site 103", "r²SCAN": 0.73, "HSE06": 0.57, "DD-PBE0": 0.18, "HISS": 0.27, "HSE06, relaxed": 0.53}, {"member": "cell 6, site 119", "r²SCAN": 0.73, "HSE06": 0.69, "DD-PBE0": 0.32, "HISS": 0.51, "HSE06, relaxed": 0.63}, {"member": "cell 6, site 98", "r²SCAN": 1.3, "HSE06": 1.13, "DD-PBE0": 0.75, "HISS": 0.86, "HSE06, relaxed": 1.08}], "agreement": {"margin": 0.05, "all methods": {"on_each_member's_sign": {"agree": 17, "disagree": 0, "too_close_to_tell": 1}, "on_each_pair's_order": {"agree": 115, "disagree": 6, "too_close_to_tell": 32}}, "HSE06 against r²SCAN": {"on_each_member's_sign": {"agree": 18, "disagree": 0}, "on_each_pair's_order": {"agree": 128, "disagree": 0, "too_close_to_tell": 25}, "mean_difference": -0.154, "mean_absolute_difference_as_percent_of_the_mean_size": 16.4, "mean_absolute_difference_in_changes_between_members_as_percent_of_their_mean_size": 20.8}, "DD-PBE0 against r²SCAN": {"on_each_member's_sign": {"agree": 17, "disagree": 0, "too_close_to_tell": 1}, "on_each_pair's_order": {"agree": 128, "disagree": 0, "too_close_to_tell": 25}, "mean_difference": -0.531, "mean_absolute_difference_as_percent_of_the_mean_size": 56.2, "mean_absolute_difference_in_changes_between_members_as_percent_of_their_mean_size": 21.1}, "HISS against r²SCAN": {"on_each_member's_sign": {"agree": 18, "disagree": 0}, "on_each_pair's_order": {"agree": 115, "disagree": 6, "too_close_to_tell": 32}, "mean_difference": -0.432, "mean_absolute_difference_as_percent_of_the_mean_size": 45.8, "mean_absolute_difference_in_changes_between_members_as_percent_of_their_mean_size": 34.1}, "HSE06, relaxed against r²SCAN": {"on_each_member's_sign": {"agree": 17, "disagree": 0}, "on_each_pair's_order": {"agree": 112, "disagree": 0, "too_close_to_tell": 24}, "mean_difference": -0.204, "mean_absolute_difference_as_percent_of_the_mean_size": 22.1, "mean_absolute_difference_in_changes_between_members_as_percent_of_their_mean_size": 23.1}}}, {"quantity": "the formation energy at charge +1, in eV", "methods_and_checks": ["Plane-wave PAW DFT, in periodic amorphous cells of 52 to 72 metal atoms that a learned potential quenched and r²SCAN relaxed. r²SCAN found the structures, and the hybrids are single points there. DD-PBE0 has 1/ε∞ of exact exchange, and HISS is a double range-separated hybrid. \"HSE06, relaxed\" is no single point, but has each structure converged again in HSE06. At each charge DFT relaxed starting structures about the site, and for a full shell that stayed there a learned potential proposed more. The lowest form at the site was taken, which needn't be the lowest in the cell. Where hops were searched, it then settled, step by step, into any lower minimum that it reaches with its electrons kept, either over less than 0.2 eV or, if that minimum is no hop away, by a way no higher than its lowest hop. Values are for the settled form unless they say otherwise. H was searched throughout one sphere, of radius 3.5 Å about an O, so its forms lie at different places. At +1 it's a hydroxyl. At −1 it was searched as H⁻ on metal, and separately as a hydroxyl beside two electrons that metals trap within 4.2 Å of the H, and a level takes the lower of those in each method unless it says otherwise. That second search mostly began by drawing two metals together as the O between them made way, or by making room for a lone pair on any Sn, Sb or Ge. It had no learned potential, hops or settling, so how fast its form arises is unknown, and charge 0 wasn't started from it. A formation energy has the Fermi level at the conduction edge, counts O from ½O₂ and H from ½H₂ at rest, and has Kumagai and Oba's correction for a charge's images. A level (q/q′) is the Fermi level at which those charges tie. Levels are counted from the same method's conduction edge in the perfect cell, with its atoms at rest, so a negative one is in the gap and a positive one in the band. A site that has no such form, as one that traps nothing, has no value. A random sample of defects was repeated, across some tens of amorphous oxides of In or Sn with various other cations. From each method's conduction edge, 136 levels lay on average 0.53 eV higher in r²SCAN than in the RPA with G₀W₀'s edge, and 0.38 higher in HSE06 (20 and 14% of G₀W₀'s gap). DD-PBE0's and HISS's differed from the RPA's by 2 and 4% of it (root mean squares), though their gaps are 19 and 23% wider. None of those was a one-electron level, or that of a hydroxyl's own search. Shallow forms may ionise in a larger cell. Nothing that this method gives for defects in this film has been checked against measurements. Against six measured amorphous oxides with Sn or Mg, HSE06's gaps were on average 31% too narrow, and HISS's and DD-PBE0's 12 and 15% off (root mean squares). What follows is of the same method in oxides of In, Ga and Zn alone. We found no measured thermodynamic level or formation energy of this defect in an amorphous film, so those and their trends with composition are unchecked. r²SCAN and HSE06 make H a shallow donor in crystalline ZnO, In₂O₃ and β-Ga₂O₃, as H or muonium is observed to be, while DD-PBE0 and HISS put its (+1/−1) level 0.3 eV under β-Ga₂O₃'s conduction edge. In dense amorphous InGaZnO₄ each method makes the lowest H⁺ stabler than the lowest H⁻ up to the conduction edge, in all eight cells, and in HSE06 no neutral atom was stable at any of 58 sites, as measured carriers and muons imply. A hydroxyl beside two trapped electrons, which was searched after that check, is stabler than the cell's lowest H⁺ at the edge in one of them in DD-PBE0 and HISS, and in none in r²SCAN or HSE06. With no bar set, H⁻'s filled level there (at the 50 or so sites where it stood out from the valence band) was on average 27% shallower in HSE06 than a measured state that grows with H but may be OH's, and 3 to 6% deeper in HISS and DD-PBE0. Five of hydrogen's harmonic wavenumbers in crystalline ZnO and In₂O₃ were 5.3% from measured ones in r²SCAN (root mean square, with the stretches' anharmonicity taken out), which just misses our bar of 5%. HSE06's gap of amorphous InGaZnO₄ is 21% under measured ones, and DD-PBE0's and HISS's are 8 to 9% over."], "members": [{"member": "cell 1, site 109", "note": "Its own metals are In3.", "r²SCAN": -1.02, "HSE06": -0.91, "DD-PBE0": -0.54, "HISS": -0.59, "HSE06, relaxed": -0.85}, {"member": "cell 1, site 111", "note": "Its own metals are In3.", "r²SCAN": -1.22, "HSE06": -1.23, "DD-PBE0": -0.86, "HISS": -1.02, "HSE06, relaxed": -1.16}, {"member": "cell 1, site 68", "note": "Its own metals are InSi.", "r²SCAN": -0.78, "HSE06": -0.62, "DD-PBE0": -0.22, "HISS": -0.2, "HSE06, relaxed": -0.54}, {"member": "cell 2, site 101", "note": "Its own metals are In3.", "r²SCAN": -1.27, "HSE06": -1.13, "DD-PBE0": -0.75, "HISS": -0.81, "HSE06, relaxed": -1.08}, {"member": "cell 2, site 64", "note": "Its own metals are In3.", "r²SCAN": -1.08, "HSE06": -0.99, "DD-PBE0": -0.62, "HISS": -0.72, "HSE06, relaxed": -0.95}, {"member": "cell 2, site 80", "note": "Its own metals are In3.", "r²SCAN": -1.27, "HSE06": -1.16, "DD-PBE0": -0.78, "HISS": -0.9, "HSE06, relaxed": -1.14}, {"member": "cell 3, site 75", "note": "Its own metals are In3.", "r²SCAN": -0.81, "HSE06": -0.63, "DD-PBE0": -0.23, "HISS": -0.24, "HSE06, relaxed": -0.61}, {"member": "cell 3, site 82", "note": "Its own metals are In3.", "r²SCAN": -1.38, "HSE06": -1.25, "DD-PBE0": -0.87, "HISS": -0.97, "HSE06, relaxed": -1.21}, {"member": "cell 3, site 83", "note": "Its own metals are In3.", "r²SCAN": -1.45, "HSE06": -1.29, "DD-PBE0": -0.9, "HISS": -0.95, "HSE06, relaxed": -1.28}, {"member": "cell 4, site 118", "note": "Its own metals are In3.", "r²SCAN": -0.84, "HSE06": -0.73, "DD-PBE0": -0.35, "HISS": -0.44, "HSE06, relaxed": -0.63}, {"member": "cell 4, site 76", "note": "Its own metals are In3.", "r²SCAN": -0.85, "HSE06": -0.75, "DD-PBE0": -0.37, "HISS": -0.43, "HSE06, relaxed": -0.72}, {"member": "cell 4, site 80", "note": "Its own metals are In3.", "r²SCAN": -1.0, "HSE06": -1.05, "DD-PBE0": -0.7, "HISS": -0.89, "HSE06, relaxed": -0.94}, {"member": "cell 5, site 101", "note": "Its own metals are In3.", "r²SCAN": -0.97, "HSE06": -0.83, "DD-PBE0": -0.44, "HISS": -0.45, "HSE06, relaxed": -0.79}, {"member": "cell 5, site 129", "note": "Its own metals are In3.", "r²SCAN": -0.99, "HSE06": -0.85, "DD-PBE0": -0.47, "HISS": -0.54, "HSE06, relaxed": -0.81}, {"member": "cell 5, site 87", "note": "Its own metals are In3.", "r²SCAN": -0.85, "HSE06": -0.63, "DD-PBE0": -0.24, "HISS": -0.22, "HSE06, relaxed": -0.6}, {"member": "cell 6, site 103", "note": "Its own metals are In2.", "r²SCAN": -1.62, "HSE06": -1.57, "DD-PBE0": -1.2, "HISS": -1.32, "HSE06, relaxed": -1.55}, {"member": "cell 6, site 119", "note": "Its own metals are In2.", "r²SCAN": -1.4, "HSE06": -1.42, "DD-PBE0": -1.06, "HISS": -1.28, "HSE06, relaxed": -1.38}, {"member": "cell 6, site 98", "note": "Its own metals are In3.", "r²SCAN": -1.13, "HSE06": -1.0, "DD-PBE0": -0.61, "HISS": -0.66, "HSE06, relaxed": -0.96}], "agreement": {"margin": 0.05, "all methods": {"on_each_member's_sign": {"agree": 18, "disagree": 0}, "on_each_pair's_order": {"agree": 122, "disagree": 4, "too_close_to_tell": 27}}, "HSE06 against r²SCAN": {"on_each_member's_sign": {"agree": 18, "disagree": 0}, "on_each_pair's_order": {"agree": 129, "disagree": 1, "too_close_to_tell": 23}, "mean_difference": 0.105, "mean_absolute_difference_as_percent_of_the_mean_size": 10.3, "mean_absolute_difference_in_changes_between_members_as_percent_of_their_mean_size": 26.9}, "DD-PBE0 against r²SCAN": {"on_each_member's_sign": {"agree": 18, "disagree": 0}, "on_each_pair's_order": {"agree": 127, "disagree": 2, "too_close_to_tell": 24}, "mean_difference": 0.484, "mean_absolute_difference_as_percent_of_the_mean_size": 43.8, "mean_absolute_difference_in_changes_between_members_as_percent_of_their_mean_size": 31.8}, "HISS against r²SCAN": {"on_each_member's_sign": {"agree": 18, "disagree": 0}, "on_each_pair's_order": {"agree": 122, "disagree": 4, "too_close_to_tell": 27}, "mean_difference": 0.406, "mean_absolute_difference_as_percent_of_the_mean_size": 36.6, "mean_absolute_difference_in_changes_between_members_as_percent_of_their_mean_size": 57.0}, "HSE06, relaxed against r²SCAN": {"on_each_member's_sign": {"agree": 18, "disagree": 0}, "on_each_pair's_order": {"agree": 131, "disagree": 0, "too_close_to_tell": 22}, "mean_difference": 0.152, "mean_absolute_difference_as_percent_of_the_mean_size": 13.7, "mean_absolute_difference_in_changes_between_members_as_percent_of_their_mean_size": 25.0}}}, {"quantity": "the formation energy at charge −1, in eV", "methods_and_checks": ["Plane-wave PAW DFT, in periodic amorphous cells of 52 to 72 metal atoms that a learned potential quenched and r²SCAN relaxed. r²SCAN found the structures, and the hybrids are single points there. DD-PBE0 has 1/ε∞ of exact exchange, and HISS is a double range-separated hybrid. \"HSE06, relaxed\" is no single point, but has each structure converged again in HSE06. At each charge DFT relaxed starting structures about the site, and for a full shell that stayed there a learned potential proposed more. The lowest form at the site was taken, which needn't be the lowest in the cell. Where hops were searched, it then settled, step by step, into any lower minimum that it reaches with its electrons kept, either over less than 0.2 eV or, if that minimum is no hop away, by a way no higher than its lowest hop. Values are for the settled form unless they say otherwise. H was searched throughout one sphere, of radius 3.5 Å about an O, so its forms lie at different places. At +1 it's a hydroxyl. At −1 it was searched as H⁻ on metal, and separately as a hydroxyl beside two electrons that metals trap within 4.2 Å of the H, and a level takes the lower of those in each method unless it says otherwise. That second search mostly began by drawing two metals together as the O between them made way, or by making room for a lone pair on any Sn, Sb or Ge. It had no learned potential, hops or settling, so how fast its form arises is unknown, and charge 0 wasn't started from it. A formation energy has the Fermi level at the conduction edge, counts O from ½O₂ and H from ½H₂ at rest, and has Kumagai and Oba's correction for a charge's images. A level (q/q′) is the Fermi level at which those charges tie. Levels are counted from the same method's conduction edge in the perfect cell, with its atoms at rest, so a negative one is in the gap and a positive one in the band. A site that has no such form, as one that traps nothing, has no value. A random sample of defects was repeated, across some tens of amorphous oxides of In or Sn with various other cations. From each method's conduction edge, 136 levels lay on average 0.53 eV higher in r²SCAN than in the RPA with G₀W₀'s edge, and 0.38 higher in HSE06 (20 and 14% of G₀W₀'s gap). DD-PBE0's and HISS's differed from the RPA's by 2 and 4% of it (root mean squares), though their gaps are 19 and 23% wider. None of those was a one-electron level, or that of a hydroxyl's own search. Shallow forms may ionise in a larger cell. Nothing that this method gives for defects in this film has been checked against measurements. Against six measured amorphous oxides with Sn or Mg, HSE06's gaps were on average 31% too narrow, and HISS's and DD-PBE0's 12 and 15% off (root mean squares). What follows is of the same method in oxides of In, Ga and Zn alone. We found no measured thermodynamic level or formation energy of this defect in an amorphous film, so those and their trends with composition are unchecked. r²SCAN and HSE06 make H a shallow donor in crystalline ZnO, In₂O₃ and β-Ga₂O₃, as H or muonium is observed to be, while DD-PBE0 and HISS put its (+1/−1) level 0.3 eV under β-Ga₂O₃'s conduction edge. In dense amorphous InGaZnO₄ each method makes the lowest H⁺ stabler than the lowest H⁻ up to the conduction edge, in all eight cells, and in HSE06 no neutral atom was stable at any of 58 sites, as measured carriers and muons imply. A hydroxyl beside two trapped electrons, which was searched after that check, is stabler than the cell's lowest H⁺ at the edge in one of them in DD-PBE0 and HISS, and in none in r²SCAN or HSE06. With no bar set, H⁻'s filled level there (at the 50 or so sites where it stood out from the valence band) was on average 27% shallower in HSE06 than a measured state that grows with H but may be OH's, and 3 to 6% deeper in HISS and DD-PBE0. Five of hydrogen's harmonic wavenumbers in crystalline ZnO and In₂O₃ were 5.3% from measured ones in r²SCAN (root mean square, with the stretches' anharmonicity taken out), which just misses our bar of 5%. HSE06's gap of amorphous InGaZnO₄ is 21% under measured ones, and DD-PBE0's and HISS's are 8 to 9% over."], "members": [{"member": "cell 1, site 109", "r²SCAN": 1.53, "HSE06": 1.4, "DD-PBE0": 1.01, "HISS": 1.02}, {"member": "cell 1, site 111", "note": "Its trapped form is shallow in r²SCAN.", "r²SCAN": 0.71, "HSE06": 0.45, "DD-PBE0": 0.08, "HISS": 0.15, "HSE06, relaxed": 0.39}, {"member": "cell 1, site 68", "note": "Its trapped form is shallow in r²SCAN.", "r²SCAN": 1.16, "HSE06": 0.92, "DD-PBE0": 0.56, "HISS": 0.71, "HSE06, relaxed": 0.91}, {"member": "cell 2, site 101", "note": "Its trapped form is shallow in r²SCAN.", "r²SCAN": 0.95, "HSE06": 0.74, "DD-PBE0": 0.36, "HISS": 0.44, "HSE06, relaxed": 0.69}, {"member": "cell 2, site 64", "r²SCAN": 0.86, "HSE06": 0.62, "DD-PBE0": 0.24, "HISS": 0.38, "HSE06, relaxed": 0.58}, {"member": "cell 2, site 80", "note": "Its trapped form is shallow in r²SCAN.", "r²SCAN": 1.27, "HSE06": 1.04, "DD-PBE0": 0.67, "HISS": 0.81, "HSE06, relaxed": 0.96}, {"member": "cell 3, site 75", "note": "Its trapped form is shallow in r²SCAN.", "r²SCAN": 0.48, "HSE06": 0.33, "DD-PBE0": -0.01, "HISS": 0.23, "HSE06, relaxed": 0.26}, {"member": "cell 3, site 82", "HSE06": -0.49, "DD-PBE0": -0.84, "HISS": -0.64, "HSE06, relaxed": -0.54}, {"member": "cell 3, site 83", "r²SCAN": 0.18, "HSE06": 0.03, "DD-PBE0": -0.32, "HISS": -0.08, "HSE06, relaxed": -0.01}, {"member": "cell 4, site 118", "note": "Its trapped form is shallow in r²SCAN.", "r²SCAN": 0.62, "HSE06": 0.32, "DD-PBE0": -0.06, "HISS": 0.02, "HSE06, relaxed": 0.26}, {"member": "cell 4, site 76", "note": "Its trapped form is shallow in r²SCAN.", "r²SCAN": 0.5, "HSE06": 0.38, "DD-PBE0": 0.0, "HISS": 0.15, "HSE06, relaxed": 0.35}, {"member": "cell 4, site 80", "r²SCAN": 0.96, "HSE06": 0.7, "DD-PBE0": 0.3, "HISS": 0.35, "HSE06, relaxed": 0.66}, {"member": "cell 5, site 101", "note": "Its trapped form is shallow in r²SCAN.", "r²SCAN": 0.62, "HSE06": 0.55, "DD-PBE0": 0.19, "HISS": 0.39, "HSE06, relaxed": 0.48}, {"member": "cell 5, site 129", "note": "Its trapped form is shallow in r²SCAN.", "r²SCAN": 0.9, "HSE06": 0.76, "DD-PBE0": 0.38, "HISS": 0.48, "HSE06, relaxed": 0.69}, {"member": "cell 5, site 87", "note": "Its trapped form is shallow in r²SCAN.", "r²SCAN": 0.67, "HSE06": 0.49, "DD-PBE0": 0.11, "HISS": 0.2, "HSE06, relaxed": 0.45}, {"member": "cell 6, site 103", "r²SCAN": -0.15, "HSE06": -0.44, "DD-PBE0": -0.84, "HISS": -0.78, "HSE06, relaxed": -0.49}, {"member": "cell 6, site 119", "r²SCAN": 0.06, "HSE06": -0.05, "DD-PBE0": -0.42, "HISS": -0.27, "HSE06, relaxed": -0.13}, {"member": "cell 6, site 98", "r²SCAN": 1.48, "HSE06": 1.26, "DD-PBE0": 0.89, "HISS": 1.06, "HSE06, relaxed": 1.2}]}, {"quantity": "the level (+1/−1) from the conduction edge with H⁻ alone at −1, in eV", "methods_and_checks": ["Plane-wave PAW DFT, in periodic amorphous cells of 52 to 72 metal atoms that a learned potential quenched and r²SCAN relaxed. r²SCAN found the structures, and the hybrids are single points there. DD-PBE0 has 1/ε∞ of exact exchange, and HISS is a double range-separated hybrid. \"HSE06, relaxed\" is no single point, but has each structure converged again in HSE06. At each charge DFT relaxed starting structures about the site, and for a full shell that stayed there a learned potential proposed more. The lowest form at the site was taken, which needn't be the lowest in the cell. Where hops were searched, it then settled, step by step, into any lower minimum that it reaches with its electrons kept, either over less than 0.2 eV or, if that minimum is no hop away, by a way no higher than its lowest hop. Values are for the settled form unless they say otherwise. H was searched throughout one sphere, of radius 3.5 Å about an O, so its forms lie at different places. At +1 it's a hydroxyl. At −1 it was searched as H⁻ on metal, and separately as a hydroxyl beside two electrons that metals trap within 4.2 Å of the H, and a level takes the lower of those in each method unless it says otherwise. That second search mostly began by drawing two metals together as the O between them made way, or by making room for a lone pair on any Sn, Sb or Ge. It had no learned potential, hops or settling, so how fast its form arises is unknown, and charge 0 wasn't started from it. A formation energy has the Fermi level at the conduction edge, counts O from ½O₂ and H from ½H₂ at rest, and has Kumagai and Oba's correction for a charge's images. A level (q/q′) is the Fermi level at which those charges tie. Levels are counted from the same method's conduction edge in the perfect cell, with its atoms at rest, so a negative one is in the gap and a positive one in the band. A site that has no such form, as one that traps nothing, has no value. A random sample of defects was repeated, across some tens of amorphous oxides of In or Sn with various other cations. From each method's conduction edge, 136 levels lay on average 0.53 eV higher in r²SCAN than in the RPA with G₀W₀'s edge, and 0.38 higher in HSE06 (20 and 14% of G₀W₀'s gap). DD-PBE0's and HISS's differed from the RPA's by 2 and 4% of it (root mean squares), though their gaps are 19 and 23% wider. None of those was a one-electron level, or that of a hydroxyl's own search. Shallow forms may ionise in a larger cell. Nothing that this method gives for defects in this film has been checked against measurements. Against six measured amorphous oxides with Sn or Mg, HSE06's gaps were on average 31% too narrow, and HISS's and DD-PBE0's 12 and 15% off (root mean squares). What follows is of the same method in oxides of In, Ga and Zn alone. We found no measured thermodynamic level or formation energy of this defect in an amorphous film, so those and their trends with composition are unchecked. r²SCAN and HSE06 make H a shallow donor in crystalline ZnO, In₂O₃ and β-Ga₂O₃, as H or muonium is observed to be, while DD-PBE0 and HISS put its (+1/−1) level 0.3 eV under β-Ga₂O₃'s conduction edge. In dense amorphous InGaZnO₄ each method makes the lowest H⁺ stabler than the lowest H⁻ up to the conduction edge, in all eight cells, and in HSE06 no neutral atom was stable at any of 58 sites, as measured carriers and muons imply. A hydroxyl beside two trapped electrons, which was searched after that check, is stabler than the cell's lowest H⁺ at the edge in one of them in DD-PBE0 and HISS, and in none in r²SCAN or HSE06. With no bar set, H⁻'s filled level there (at the 50 or so sites where it stood out from the valence band) was on average 27% shallower in HSE06 than a measured state that grows with H but may be OH's, and 3 to 6% deeper in HISS and DD-PBE0. Five of hydrogen's harmonic wavenumbers in crystalline ZnO and In₂O₃ were 5.3% from measured ones in r²SCAN (root mean square, with the stretches' anharmonicity taken out), which just misses our bar of 5%. HSE06's gap of amorphous InGaZnO₄ is 21% under measured ones, and DD-PBE0's and HISS's are 8 to 9% over."], "members": [{"member": "cell 1, site 109", "r²SCAN": 1.28, "HSE06": 1.16, "DD-PBE0": 0.77, "HISS": 0.8}, {"member": "cell 1, site 68", "r²SCAN": 1.29, "HSE06": 1.09, "DD-PBE0": 0.68, "HISS": 0.62, "HSE06, relaxed": 1.03}, {"member": "cell 2, site 101", "r²SCAN": 1.18, "HSE06": 1.06, "DD-PBE0": 0.67, "HISS": 0.7, "HSE06, relaxed": 1.02}, {"member": "cell 2, site 64", "r²SCAN": 1.27, "HSE06": 1.08, "DD-PBE0": 0.68, "HISS": 0.7, "HSE06, relaxed": 1.03}, {"member": "cell 2, site 80", "r²SCAN": 1.43, "HSE06": 1.34, "DD-PBE0": 0.96, "HISS": 1.08, "HSE06, relaxed": 1.31}, {"member": "cell 3, site 75", "r²SCAN": 0.99, "HSE06": 0.83, "DD-PBE0": 0.43, "HISS": 0.44, "HSE06, relaxed": 0.79}, {"member": "cell 3, site 82", "r²SCAN": 1.22, "HSE06": 1.13, "DD-PBE0": 0.74, "HISS": 0.84, "HSE06, relaxed": 1.07}, {"member": "cell 4, site 118", "r²SCAN": 1.11, "HSE06": 1.04, "DD-PBE0": 0.66, "HISS": 0.77, "HSE06, relaxed": 0.96}, {"member": "cell 4, site 76", "r²SCAN": 1.18, "HSE06": 1.08, "DD-PBE0": 0.68, "HISS": 0.73, "HSE06, relaxed": 1.05}, {"member": "cell 4, site 80", "r²SCAN": 0.98, "HSE06": 0.93, "DD-PBE0": 0.55, "HISS": 0.64, "HSE06, relaxed": 0.86}, {"member": "cell 5, site 101", "r²SCAN": 1.11, "HSE06": 1.01, "DD-PBE0": 0.61, "HISS": 0.63, "HSE06, relaxed": 0.98}, {"member": "cell 5, site 129", "r²SCAN": 1.26, "HSE06": 1.14, "DD-PBE0": 0.75, "HISS": 0.79, "HSE06, relaxed": 1.1}, {"member": "cell 5, site 87", "r²SCAN": 1.08, "HSE06": 0.93, "DD-PBE0": 0.53, "HISS": 0.57, "HSE06, relaxed": 0.89}, {"member": "cell 6, site 103", "r²SCAN": 1.4, "HSE06": 1.28, "DD-PBE0": 0.88, "HISS": 0.92, "HSE06, relaxed": 1.24}, {"member": "cell 6, site 119", "r²SCAN": 1.33, "HSE06": 1.25, "DD-PBE0": 0.86, "HISS": 0.94, "HSE06, relaxed": 1.2}, {"member": "cell 6, site 98", "r²SCAN": 1.41, "HSE06": 1.28, "DD-PBE0": 0.88, "HISS": 0.9}], "agreement": {"margin": 0.05, "all methods": {"on_each_member's_sign": {"agree": 16, "disagree": 0}, "on_each_pair's_order": {"agree": 78, "disagree": 7, "too_close_to_tell": 35}}, "HSE06 against r²SCAN": {"on_each_member's_sign": {"agree": 16, "disagree": 0}, "on_each_pair's_order": {"agree": 86, "disagree": 0, "too_close_to_tell": 34}, "mean_difference": -0.118, "mean_absolute_difference_as_percent_of_the_mean_size": 9.7, "mean_absolute_difference_in_changes_between_members_as_percent_of_their_mean_size": 28.7}, "DD-PBE0 against r²SCAN": {"on_each_member's_sign": {"agree": 16, "disagree": 0}, "on_each_pair's_order": {"agree": 87, "disagree": 1, "too_close_to_tell": 32}, "mean_difference": -0.512, "mean_absolute_difference_as_percent_of_the_mean_size": 42.0, "mean_absolute_difference_in_changes_between_members_as_percent_of_their_mean_size": 33.9}, "HISS against r²SCAN": {"on_each_member's_sign": {"agree": 16, "disagree": 0}, "on_each_pair's_order": {"agree": 81, "disagree": 7, "too_close_to_tell": 32}, "mean_difference": -0.466, "mean_absolute_difference_as_percent_of_the_mean_size": 38.2, "mean_absolute_difference_in_changes_between_members_as_percent_of_their_mean_size": 62.3}, "HSE06, relaxed against r²SCAN": {"on_each_member's_sign": {"agree": 14, "disagree": 0}, "on_each_pair's_order": {"agree": 66, "disagree": 0, "too_close_to_tell": 25}, "mean_difference": -0.164, "mean_absolute_difference_as_percent_of_the_mean_size": 13.7, "mean_absolute_difference_in_changes_between_members_as_percent_of_their_mean_size": 29.3}}}, {"quantity": "the formation energy at charge −1 with H⁻ alone, in eV", "methods_and_checks": ["Plane-wave PAW DFT, in periodic amorphous cells of 52 to 72 metal atoms that a learned potential quenched and r²SCAN relaxed. r²SCAN found the structures, and the hybrids are single points there. DD-PBE0 has 1/ε∞ of exact exchange, and HISS is a double range-separated hybrid. \"HSE06, relaxed\" is no single point, but has each structure converged again in HSE06. At each charge DFT relaxed starting structures about the site, and for a full shell that stayed there a learned potential proposed more. The lowest form at the site was taken, which needn't be the lowest in the cell. Where hops were searched, it then settled, step by step, into any lower minimum that it reaches with its electrons kept, either over less than 0.2 eV or, if that minimum is no hop away, by a way no higher than its lowest hop. Values are for the settled form unless they say otherwise. H was searched throughout one sphere, of radius 3.5 Å about an O, so its forms lie at different places. At +1 it's a hydroxyl. At −1 it was searched as H⁻ on metal, and separately as a hydroxyl beside two electrons that metals trap within 4.2 Å of the H, and a level takes the lower of those in each method unless it says otherwise. That second search mostly began by drawing two metals together as the O between them made way, or by making room for a lone pair on any Sn, Sb or Ge. It had no learned potential, hops or settling, so how fast its form arises is unknown, and charge 0 wasn't started from it. A formation energy has the Fermi level at the conduction edge, counts O from ½O₂ and H from ½H₂ at rest, and has Kumagai and Oba's correction for a charge's images. A level (q/q′) is the Fermi level at which those charges tie. Levels are counted from the same method's conduction edge in the perfect cell, with its atoms at rest, so a negative one is in the gap and a positive one in the band. A site that has no such form, as one that traps nothing, has no value. A random sample of defects was repeated, across some tens of amorphous oxides of In or Sn with various other cations. From each method's conduction edge, 136 levels lay on average 0.53 eV higher in r²SCAN than in the RPA with G₀W₀'s edge, and 0.38 higher in HSE06 (20 and 14% of G₀W₀'s gap). DD-PBE0's and HISS's differed from the RPA's by 2 and 4% of it (root mean squares), though their gaps are 19 and 23% wider. None of those was a one-electron level, or that of a hydroxyl's own search. Shallow forms may ionise in a larger cell. Nothing that this method gives for defects in this film has been checked against measurements. Against six measured amorphous oxides with Sn or Mg, HSE06's gaps were on average 31% too narrow, and HISS's and DD-PBE0's 12 and 15% off (root mean squares). What follows is of the same method in oxides of In, Ga and Zn alone. We found no measured thermodynamic level or formation energy of this defect in an amorphous film, so those and their trends with composition are unchecked. r²SCAN and HSE06 make H a shallow donor in crystalline ZnO, In₂O₃ and β-Ga₂O₃, as H or muonium is observed to be, while DD-PBE0 and HISS put its (+1/−1) level 0.3 eV under β-Ga₂O₃'s conduction edge. In dense amorphous InGaZnO₄ each method makes the lowest H⁺ stabler than the lowest H⁻ up to the conduction edge, in all eight cells, and in HSE06 no neutral atom was stable at any of 58 sites, as measured carriers and muons imply. A hydroxyl beside two trapped electrons, which was searched after that check, is stabler than the cell's lowest H⁺ at the edge in one of them in DD-PBE0 and HISS, and in none in r²SCAN or HSE06. With no bar set, H⁻'s filled level there (at the 50 or so sites where it stood out from the valence band) was on average 27% shallower in HSE06 than a measured state that grows with H but may be OH's, and 3 to 6% deeper in HISS and DD-PBE0. Five of hydrogen's harmonic wavenumbers in crystalline ZnO and In₂O₃ were 5.3% from measured ones in r²SCAN (root mean square, with the stretches' anharmonicity taken out), which just misses our bar of 5%. HSE06's gap of amorphous InGaZnO₄ is 21% under measured ones, and DD-PBE0's and HISS's are 8 to 9% over."], "members": [{"member": "cell 1, site 109", "note": "Its own metals are In2.", "r²SCAN": 1.53, "HSE06": 1.41, "DD-PBE0": 1.01, "HISS": 1.02}, {"member": "cell 1, site 68", "note": "Its own metals are In.", "r²SCAN": 1.81, "HSE06": 1.56, "DD-PBE0": 1.13, "HISS": 1.04, "HSE06, relaxed": 1.53}, {"member": "cell 2, site 101", "note": "Its own metals are In.", "r²SCAN": 1.09, "HSE06": 0.99, "DD-PBE0": 0.58, "HISS": 0.58, "HSE06, relaxed": 0.97}, {"member": "cell 2, site 64", "note": "Its own metals are In.", "r²SCAN": 1.47, "HSE06": 1.17, "DD-PBE0": 0.75, "HISS": 0.68, "HSE06, relaxed": 1.11}, {"member": "cell 2, site 80", "note": "Its own metals are In.", "r²SCAN": 1.6, "HSE06": 1.52, "DD-PBE0": 1.13, "HISS": 1.25, "HSE06, relaxed": 1.49}, {"member": "cell 3, site 75", "note": "Its own metals are In2.", "r²SCAN": 1.18, "HSE06": 1.03, "DD-PBE0": 0.62, "HISS": 0.63, "HSE06, relaxed": 0.98}, {"member": "cell 3, site 82", "note": "Its own metals are In2.", "r²SCAN": 1.06, "HSE06": 1.0, "DD-PBE0": 0.61, "HISS": 0.71, "HSE06, relaxed": 0.94}, {"member": "cell 4, site 118", "note": "Its own metals are In2.", "r²SCAN": 1.39, "HSE06": 1.35, "DD-PBE0": 0.97, "HISS": 1.11, "HSE06, relaxed": 1.29}, {"member": "cell 4, site 76", "note": "Its own metals are In.", "r²SCAN": 1.5, "HSE06": 1.41, "DD-PBE0": 1.0, "HISS": 1.03, "HSE06, relaxed": 1.39}, {"member": "cell 4, site 80", "note": "Its own metals are In2.", "r²SCAN": 0.96, "HSE06": 0.82, "DD-PBE0": 0.4, "HISS": 0.38, "HSE06, relaxed": 0.78}, {"member": "cell 5, site 101", "note": "Its own metals are In2.", "r²SCAN": 1.25, "HSE06": 1.2, "DD-PBE0": 0.79, "HISS": 0.8, "HSE06, relaxed": 1.16}, {"member": "cell 5, site 129", "note": "Its own metals are In2.", "r²SCAN": 1.54, "HSE06": 1.42, "DD-PBE0": 1.02, "HISS": 1.03, "HSE06, relaxed": 1.38}, {"member": "cell 5, site 87", "note": "Its own metals are In.", "r²SCAN": 1.31, "HSE06": 1.22, "DD-PBE0": 0.83, "HISS": 0.92, "HSE06, relaxed": 1.17}, {"member": "cell 6, site 103", "note": "Its own metals are In.", "r²SCAN": 1.18, "HSE06": 0.99, "DD-PBE0": 0.57, "HISS": 0.53, "HSE06, relaxed": 0.92}, {"member": "cell 6, site 119", "note": "Its own metals are In.", "r²SCAN": 1.27, "HSE06": 1.08, "DD-PBE0": 0.66, "HISS": 0.59, "HSE06, relaxed": 1.02}, {"member": "cell 6, site 98", "note": "Its own metals are In2.", "r²SCAN": 1.7, "HSE06": 1.56, "DD-PBE0": 1.15, "HISS": 1.13}], "agreement": {"margin": 0.05, "all methods": {"on_each_member's_sign": {"agree": 16, "disagree": 0}, "on_each_pair's_order": {"agree": 88, "disagree": 13, "too_close_to_tell": 19}}, "HSE06 against r²SCAN": {"on_each_member's_sign": {"agree": 16, "disagree": 0}, "on_each_pair's_order": {"agree": 100, "disagree": 1, "too_close_to_tell": 19}, "mean_difference": -0.132, "mean_absolute_difference_as_percent_of_the_mean_size": 9.7, "mean_absolute_difference_in_changes_between_members_as_percent_of_their_mean_size": 28.3}, "DD-PBE0 against r²SCAN": {"on_each_member's_sign": {"agree": 16, "disagree": 0}, "on_each_pair's_order": {"agree": 96, "disagree": 2, "too_close_to_tell": 22}, "mean_difference": -0.539, "mean_absolute_difference_as_percent_of_the_mean_size": 39.5, "mean_absolute_difference_in_changes_between_members_as_percent_of_their_mean_size": 33.2}, "HISS against r²SCAN": {"on_each_member's_sign": {"agree": 16, "disagree": 0}, "on_each_pair's_order": {"agree": 89, "disagree": 13, "too_close_to_tell": 18}, "mean_difference": -0.526, "mean_absolute_difference_as_percent_of_the_mean_size": 38.5, "mean_absolute_difference_in_changes_between_members_as_percent_of_their_mean_size": 60.1}, "HSE06, relaxed against r²SCAN": {"on_each_member's_sign": {"agree": 14, "disagree": 0}, "on_each_pair's_order": {"agree": 74, "disagree": 2, "too_close_to_tell": 15}, "mean_difference": -0.177, "mean_absolute_difference_as_percent_of_the_mean_size": 13.3, "mean_absolute_difference_in_changes_between_members_as_percent_of_their_mean_size": 33.4}}}, {"quantity": "the energy at charge −1 of the hydroxyl beside trapped electrons, over H⁻'s, in eV", "methods_and_checks": ["Plane-wave PAW DFT, in periodic amorphous cells of 52 to 72 metal atoms that a learned potential quenched and r²SCAN relaxed. r²SCAN found the structures, and the hybrids are single points there. DD-PBE0 has 1/ε∞ of exact exchange, and HISS is a double range-separated hybrid. \"HSE06, relaxed\" is no single point, but has each structure converged again in HSE06. At each charge DFT relaxed starting structures about the site, and for a full shell that stayed there a learned potential proposed more. The lowest form at the site was taken, which needn't be the lowest in the cell. Where hops were searched, it then settled, step by step, into any lower minimum that it reaches with its electrons kept, either over less than 0.2 eV or, if that minimum is no hop away, by a way no higher than its lowest hop. Values are for the settled form unless they say otherwise. H was searched throughout one sphere, of radius 3.5 Å about an O, so its forms lie at different places. At +1 it's a hydroxyl. At −1 it was searched as H⁻ on metal, and separately as a hydroxyl beside two electrons that metals trap within 4.2 Å of the H, and a level takes the lower of those in each method unless it says otherwise. That second search mostly began by drawing two metals together as the O between them made way, or by making room for a lone pair on any Sn, Sb or Ge. It had no learned potential, hops or settling, so how fast its form arises is unknown, and charge 0 wasn't started from it. A formation energy has the Fermi level at the conduction edge, counts O from ½O₂ and H from ½H₂ at rest, and has Kumagai and Oba's correction for a charge's images. A level (q/q′) is the Fermi level at which those charges tie. Levels are counted from the same method's conduction edge in the perfect cell, with its atoms at rest, so a negative one is in the gap and a positive one in the band. A site that has no such form, as one that traps nothing, has no value. A random sample of defects was repeated, across some tens of amorphous oxides of In or Sn with various other cations. From each method's conduction edge, 136 levels lay on average 0.53 eV higher in r²SCAN than in the RPA with G₀W₀'s edge, and 0.38 higher in HSE06 (20 and 14% of G₀W₀'s gap). DD-PBE0's and HISS's differed from the RPA's by 2 and 4% of it (root mean squares), though their gaps are 19 and 23% wider. None of those was a one-electron level, or that of a hydroxyl's own search. Shallow forms may ionise in a larger cell. Nothing that this method gives for defects in this film has been checked against measurements. Against six measured amorphous oxides with Sn or Mg, HSE06's gaps were on average 31% too narrow, and HISS's and DD-PBE0's 12 and 15% off (root mean squares). What follows is of the same method in oxides of In, Ga and Zn alone. We found no measured thermodynamic level or formation energy of this defect in an amorphous film, so those and their trends with composition are unchecked. r²SCAN and HSE06 make H a shallow donor in crystalline ZnO, In₂O₃ and β-Ga₂O₃, as H or muonium is observed to be, while DD-PBE0 and HISS put its (+1/−1) level 0.3 eV under β-Ga₂O₃'s conduction edge. In dense amorphous InGaZnO₄ each method makes the lowest H⁺ stabler than the lowest H⁻ up to the conduction edge, in all eight cells, and in HSE06 no neutral atom was stable at any of 58 sites, as measured carriers and muons imply. A hydroxyl beside two trapped electrons, which was searched after that check, is stabler than the cell's lowest H⁺ at the edge in one of them in DD-PBE0 and HISS, and in none in r²SCAN or HSE06. With no bar set, H⁻'s filled level there (at the 50 or so sites where it stood out from the valence band) was on average 27% shallower in HSE06 than a measured state that grows with H but may be OH's, and 3 to 6% deeper in HISS and DD-PBE0. Five of hydrogen's harmonic wavenumbers in crystalline ZnO and In₂O₃ were 5.3% from measured ones in r²SCAN (root mean square, with the stretches' anharmonicity taken out), which just misses our bar of 5%. HSE06's gap of amorphous InGaZnO₄ is 21% under measured ones, and DD-PBE0's and HISS's are 8 to 9% over."], "members": [{"member": "cell 1, site 109", "r²SCAN": 0.03, "HSE06": 0.0, "DD-PBE0": 0.01, "HISS": 0.1}, {"member": "cell 1, site 68", "note": "Its trapped form is shallow in r²SCAN.", "r²SCAN": -0.65, "HSE06": -0.64, "DD-PBE0": -0.57, "HISS": -0.34, "HSE06, relaxed": -0.62}, {"member": "cell 2, site 101", "note": "Its trapped form is shallow in r²SCAN.", "r²SCAN": -0.14, "HSE06": -0.25, "DD-PBE0": -0.22, "HISS": -0.14, "HSE06, relaxed": -0.27}, {"member": "cell 2, site 64", "r²SCAN": -0.61, "HSE06": -0.55, "DD-PBE0": -0.51, "HISS": -0.31, "HSE06, relaxed": -0.54}, {"member": "cell 2, site 80", "note": "Its trapped form is shallow in r²SCAN.", "r²SCAN": -0.32, "HSE06": -0.48, "DD-PBE0": -0.46, "HISS": -0.44, "HSE06, relaxed": -0.53}, {"member": "cell 3, site 75", "note": "Its trapped form is shallow in r²SCAN.", "r²SCAN": -0.69, "HSE06": -0.7, "DD-PBE0": -0.63, "HISS": -0.4, "HSE06, relaxed": -0.72}, {"member": "cell 3, site 82", "r²SCAN": -1.27, "HSE06": -1.49, "DD-PBE0": -1.45, "HISS": -1.35, "HSE06, relaxed": -1.48}, {"member": "cell 4, site 118", "note": "Its trapped form is shallow in r²SCAN.", "r²SCAN": -0.77, "HSE06": -1.04, "DD-PBE0": -1.03, "HISS": -1.1, "HSE06, relaxed": -1.03}, {"member": "cell 4, site 76", "note": "Its trapped form is shallow in r²SCAN.", "r²SCAN": -1.0, "HSE06": -1.04, "DD-PBE0": -1.0, "HISS": -0.88, "HSE06, relaxed": -1.04}, {"member": "cell 4, site 80", "note": "Its trapped form is shallow in r²SCAN.", "r²SCAN": 0.03, "HSE06": -0.12, "DD-PBE0": -0.1, "HISS": -0.04, "HSE06, relaxed": -0.12}, {"member": "cell 5, site 101", "note": "Its trapped form is shallow in r²SCAN.", "r²SCAN": -0.63, "HSE06": -0.65, "DD-PBE0": -0.59, "HISS": -0.41, "HSE06, relaxed": -0.68}, {"member": "cell 5, site 129", "note": "Its trapped form is shallow in r²SCAN.", "r²SCAN": -0.65, "HSE06": -0.66, "DD-PBE0": -0.64, "HISS": -0.55, "HSE06, relaxed": -0.69}, {"member": "cell 5, site 87", "note": "Its trapped form is shallow in r²SCAN.", "r²SCAN": -0.64, "HSE06": -0.73, "DD-PBE0": -0.72, "HISS": -0.71, "HSE06, relaxed": -0.72}, {"member": "cell 6, site 103", "r²SCAN": -1.34, "HSE06": -1.43, "DD-PBE0": -1.4, "HISS": -1.31, "HSE06, relaxed": -1.41}, {"member": "cell 6, site 119", "r²SCAN": -1.21, "HSE06": -1.12, "DD-PBE0": -1.08, "HISS": -0.86, "HSE06, relaxed": -1.15}, {"member": "cell 6, site 98", "r²SCAN": -0.22, "HSE06": -0.3, "DD-PBE0": -0.26, "HISS": -0.08}], "agreement": {"margin": 0.05, "all methods": {"on_each_member's_sign": {"agree": 14, "disagree": 0, "too_close_to_tell": 2}, "on_each_pair's_order": {"agree": 95, "disagree": 6, "too_close_to_tell": 19}}, "HSE06 against r²SCAN": {"on_each_member's_sign": {"agree": 14, "disagree": 0, "too_close_to_tell": 2}, "on_each_pair's_order": {"agree": 102, "disagree": 1, "too_close_to_tell": 17}, "mean_difference": -0.07, "mean_absolute_difference_as_percent_of_the_mean_size": 14.1, "mean_absolute_difference_in_changes_between_members_as_percent_of_their_mean_size": 22.5}, "DD-PBE0 against r²SCAN": {"on_each_member's_sign": {"agree": 14, "disagree": 0, "too_close_to_tell": 2}, "on_each_pair's_order": {"agree": 100, "disagree": 0, "too_close_to_tell": 20}, "mean_difference": -0.0356, "mean_absolute_difference_as_percent_of_the_mean_size": 13.8, "mean_absolute_difference_in_changes_between_members_as_percent_of_their_mean_size": 25.2}, "HISS against r²SCAN": {"on_each_member's_sign": {"agree": 14, "disagree": 0, "too_close_to_tell": 2}, "on_each_pair's_order": {"agree": 95, "disagree": 5, "too_close_to_tell": 20}, "mean_difference": 0.0787, "mean_absolute_difference_as_percent_of_the_mean_size": 25.5, "mean_absolute_difference_in_changes_between_members_as_percent_of_their_mean_size": 43.8}, "HSE06, relaxed against r²SCAN": {"on_each_member's_sign": {"agree": 13, "disagree": 0, "too_close_to_tell": 1}, "on_each_pair's_order": {"agree": 74, "disagree": 1, "too_close_to_tell": 16}, "mean_difference": -0.0793, "mean_absolute_difference_as_percent_of_the_mean_size": 14.4, "mean_absolute_difference_in_changes_between_members_as_percent_of_their_mean_size": 25.9}}}, {"quantity": "the barrier of the lowest hop found at charge +1 (the proton moves to another O), in eV", "methods_and_checks": ["Plane-wave PAW DFT, in periodic amorphous cells of 52 to 72 metal atoms that a learned potential quenched and r²SCAN relaxed. r²SCAN found the structures, and the hybrids are single points there. DD-PBE0 has 1/ε∞ of exact exchange, and HISS is a double range-separated hybrid. \"HSE06, relaxed\" is no single point, but has each structure converged again in HSE06. At each charge DFT relaxed starting structures about the site, and for a full shell that stayed there a learned potential proposed more. The lowest form at the site was taken, which needn't be the lowest in the cell. Where hops were searched, it then settled, step by step, into any lower minimum that it reaches with its electrons kept, either over less than 0.2 eV or, if that minimum is no hop away, by a way no higher than its lowest hop. Values are for the settled form unless they say otherwise. H was searched throughout one sphere, of radius 3.5 Å about an O, so its forms lie at different places. At +1 it's a hydroxyl. At −1 it was searched as H⁻ on metal, and separately as a hydroxyl beside two electrons that metals trap within 4.2 Å of the H, and a level takes the lower of those in each method unless it says otherwise. That second search mostly began by drawing two metals together as the O between them made way, or by making room for a lone pair on any Sn, Sb or Ge. It had no learned potential, hops or settling, so how fast its form arises is unknown, and charge 0 wasn't started from it. A hop moves an O or H by over 1.5 Å to another site, or changes what an H is bonded to. It keeps any trapped electrons at every minimum and saddle on its way, and in r²SCAN has a barrier back of at least 0.15 eV. Its barrier is r²SCAN's highest saddle over the start, with no zero-point energy or correction for images. Where it has several, those within 0.1 eV of that one were tested too, and some lower ones, as where its prefactor is large. Its rate adds the waiting time over any of them that lengthens the wait by a quarter or more in some method. An untested one may still be the slowest. A rate is along that one way, and counts no time in any minimum but the start. A hop's end may fall further. A single hop may be undone, so these aren't the activation energies of diffusion. A hop is a site's lowest of its sort in r²SCAN, even where the defect would sooner ionise. A site has no value where none of that sort was converged, and may have none where its search suggests a lower one, so those that have one needn't be typical. Nor has it one in a method in which the hop is shallow, with a filled level at its start or a counted saddle over the conduction edge or within 0.3 eV of it. A random sample of defects was repeated, across some tens of amorphous oxides of In or Sn with various other cations. Against the RPA at the same structures, 227 barriers differed by 14% of their mean in r²SCAN, 8% in HSE06, 7% in DD-PBE0 and 18% in HISS (root mean squares). On average r²SCAN's were 7% lower, and HISS's 7% higher. The following tests are of the same methods in amorphous In–Ga–Zn oxides, and not in this film. Converged again in cells eight times as large, in r²SCAN at the lower cutoff, 61 barriers moved by 0.10 eV (root mean square; 12% of their mean), and most where the defect rearranges the film widely. Nine more had saddles whose filled level lay over r²SCAN's conduction edge or within 0.3 eV of it, and at least four of those ionised. Even with their electrons kept at the defect, the nine fell by 25% on average (17% in HSE06 at those structures), and two by over 75%. Nothing that this method gives for defects in this film has been checked against measurements. Against six measured amorphous oxides with Sn or Mg, HSE06's gaps were on average 31% too narrow, and HISS's and DD-PBE0's 12 and 15% off (root mean squares). What follows is of the same method in oxides of In, Ga and Zn alone. We found no measurement of single hops in a film, or of H⁻'s, so only H⁺'s long-range diffusion was tested. For H⁺ in crystalline In₂O₃, HSE06's diffusivity at 450 °C was 6 times the measured one, within our bar of 30 times, but its activation energy was 44% (0.21 eV) too high, which misses our bar of 25%. In amorphous InGaZnO₄, HSE06's diffusivity (a geometric mean of eight cells) was off from four measured ones by a factor of 12 (from the logarithms' root mean square), within the bar of 30, being about 12 times too low at 100 °C and 19 times too high at 400. Its activation energy was 54% (0.44 eV) over the slope through those four, which misses the bar of 25%, and the other methods' were 46 to 68% over. The search was widened after the first comparison, in which HSE06 had a factor of 14 and 61%. The four are from one study, by way of a later paper's figure, of films rich in H whose ratio we took to be 1:1:1, and don't lie on one line: deuterium's slope up to 200 °C is 0.89 eV, and H's from 300 °C is 1.29. In crystalline ZnO, where we set no bar as measured slopes disagree, HSE06's diffusivity at 300 °C was about 85 times two measured ones, which traps may lower. Models of films' anneals and transistors' drift that were built on like calculations have missed their tests against measurements."], "members": [{"member": "cell 1, site 109", "note": "Its own metals are In3.", "r²SCAN": 0.5, "HSE06": 0.5, "DD-PBE0": 0.51, "HISS": 0.56, "HSE06, relaxed": 0.49}, {"member": "cell 1, site 111", "note": "Its own metals are In3.", "r²SCAN": 0.46, "HSE06": 0.47, "DD-PBE0": 0.46, "HISS": 0.45, "HSE06, relaxed": 0.47}, {"member": "cell 1, site 68", "note": "Its own metals are InSi.", "r²SCAN": 0.3, "HSE06": 0.28, "DD-PBE0": 0.27, "HISS": 0.23, "HSE06, relaxed": 0.26}, {"member": "cell 2, site 101", "note": "Its own metals are In3.", "r²SCAN": 0.7, "HSE06": 0.77, "DD-PBE0": 0.8, "HISS": 0.9, "HSE06, relaxed": 0.76}, {"member": "cell 2, site 64", "note": "Its own metals are In3.", "r²SCAN": 0.82, "HSE06": 0.79, "DD-PBE0": 0.79, "HISS": 0.83, "HSE06, relaxed": 0.79}, {"member": "cell 2, site 80", "note": "Its own metals are In3.", "r²SCAN": 0.82, "HSE06": 0.86, "DD-PBE0": 0.87, "HISS": 0.95, "HSE06, relaxed": 0.87}, {"member": "cell 3, site 75", "note": "Its own metals are In3.", "r²SCAN": 0.33, "HSE06": 0.38, "DD-PBE0": 0.4, "HISS": 0.47, "HSE06, relaxed": 0.38}, {"member": "cell 3, site 82", "note": "Its own metals are In3.", "r²SCAN": 0.53, "HSE06": 0.7, "DD-PBE0": 0.74, "HISS": 0.91, "HSE06, relaxed": 0.7}, {"member": "cell 3, site 83", "note": "Its own metals are In3.", "r²SCAN": 0.87, "HSE06": 0.88, "DD-PBE0": 0.88, "HISS": 0.89, "HSE06, relaxed": 0.9}, {"member": "cell 4, site 118", "note": "Its own metals are In3.", "r²SCAN": 0.34, "HSE06": 0.41, "DD-PBE0": 0.44, "HISS": 0.54, "HSE06, relaxed": 0.41}, {"member": "cell 4, site 76", "note": "Its own metals are In3.", "r²SCAN": 0.37, "HSE06": 0.42, "DD-PBE0": 0.44, "HISS": 0.53, "HSE06, relaxed": 0.4}, {"member": "cell 4, site 80", "note": "Its own metals are In3.", "r²SCAN": 0.61, "HSE06": 0.62, "DD-PBE0": 0.63, "HISS": 0.65, "HSE06, relaxed": 0.62}, {"member": "cell 5, site 101", "note": "Its own metals are In3.", "r²SCAN": 0.66, "HSE06": 0.82, "DD-PBE0": 0.84, "HISS": 1.0, "HSE06, relaxed": 0.82}, {"member": "cell 5, site 129", "note": "Its own metals are In3.", "r²SCAN": 0.54, "HSE06": 0.59, "DD-PBE0": 0.6, "HISS": 0.68, "HSE06, relaxed": 0.57}, {"member": "cell 5, site 87", "note": "Its own metals are In3.", "r²SCAN": 0.64, "HSE06": 0.43, "DD-PBE0": 0.39, "HSE06, relaxed": 0.43}, {"member": "cell 6, site 103", "note": "Its own metals are In2.", "r²SCAN": 1.08, "HSE06": 1.07, "DD-PBE0": 1.08, "HISS": 1.08, "HSE06, relaxed": 1.09}, {"member": "cell 6, site 119", "note": "Its own metals are In2.", "r²SCAN": 0.77, "HSE06": 0.86, "DD-PBE0": 0.89, "HISS": 1.03, "HSE06, relaxed": 0.88}, {"member": "cell 6, site 98", "note": "Its own metals are In3.", "r²SCAN": 0.93, "HSE06": 0.98, "DD-PBE0": 1.0, "HISS": 1.07, "HSE06, relaxed": 0.99}]}, {"quantity": "the barrier of the lowest hop found at charge −1 (from a hydroxyl to H on metal), in eV", "methods_and_checks": ["Plane-wave PAW DFT, in periodic amorphous cells of 52 to 72 metal atoms that a learned potential quenched and r²SCAN relaxed. r²SCAN found the structures, and the hybrids are single points there. DD-PBE0 has 1/ε∞ of exact exchange, and HISS is a double range-separated hybrid. \"HSE06, relaxed\" is no single point, but has each structure converged again in HSE06. At each charge DFT relaxed starting structures about the site, and for a full shell that stayed there a learned potential proposed more. The lowest form at the site was taken, which needn't be the lowest in the cell. Where hops were searched, it then settled, step by step, into any lower minimum that it reaches with its electrons kept, either over less than 0.2 eV or, if that minimum is no hop away, by a way no higher than its lowest hop. Values are for the settled form unless they say otherwise. H was searched throughout one sphere, of radius 3.5 Å about an O, so its forms lie at different places. At +1 it's a hydroxyl. At −1 it was searched as H⁻ on metal, and separately as a hydroxyl beside two electrons that metals trap within 4.2 Å of the H, and a level takes the lower of those in each method unless it says otherwise. That second search mostly began by drawing two metals together as the O between them made way, or by making room for a lone pair on any Sn, Sb or Ge. It had no learned potential, hops or settling, so how fast its form arises is unknown, and charge 0 wasn't started from it. A hop moves an O or H by over 1.5 Å to another site, or changes what an H is bonded to. It keeps any trapped electrons at every minimum and saddle on its way, and in r²SCAN has a barrier back of at least 0.15 eV. Its barrier is r²SCAN's highest saddle over the start, with no zero-point energy or correction for images. Where it has several, those within 0.1 eV of that one were tested too, and some lower ones, as where its prefactor is large. Its rate adds the waiting time over any of them that lengthens the wait by a quarter or more in some method. An untested one may still be the slowest. A rate is along that one way, and counts no time in any minimum but the start. A hop's end may fall further. A single hop may be undone, so these aren't the activation energies of diffusion. A hop is a site's lowest of its sort in r²SCAN, even where the defect would sooner ionise. A site has no value where none of that sort was converged, and may have none where its search suggests a lower one, so those that have one needn't be typical. Nor has it one in a method in which the hop is shallow, with a filled level at its start or a counted saddle over the conduction edge or within 0.3 eV of it. A random sample of defects was repeated, across some tens of amorphous oxides of In or Sn with various other cations. Against the RPA at the same structures, 227 barriers differed by 14% of their mean in r²SCAN, 8% in HSE06, 7% in DD-PBE0 and 18% in HISS (root mean squares). On average r²SCAN's were 7% lower, and HISS's 7% higher. The following tests are of the same methods in amorphous In–Ga–Zn oxides, and not in this film. Converged again in cells eight times as large, in r²SCAN at the lower cutoff, 61 barriers moved by 0.10 eV (root mean square; 12% of their mean), and most where the defect rearranges the film widely. Nine more had saddles whose filled level lay over r²SCAN's conduction edge or within 0.3 eV of it, and at least four of those ionised. Even with their electrons kept at the defect, the nine fell by 25% on average (17% in HSE06 at those structures), and two by over 75%. Nothing that this method gives for defects in this film has been checked against measurements. Against six measured amorphous oxides with Sn or Mg, HSE06's gaps were on average 31% too narrow, and HISS's and DD-PBE0's 12 and 15% off (root mean squares). What follows is of the same method in oxides of In, Ga and Zn alone. We found no measurement of single hops in a film, or of H⁻'s, so only H⁺'s long-range diffusion was tested. For H⁺ in crystalline In₂O₃, HSE06's diffusivity at 450 °C was 6 times the measured one, within our bar of 30 times, but its activation energy was 44% (0.21 eV) too high, which misses our bar of 25%. In amorphous InGaZnO₄, HSE06's diffusivity (a geometric mean of eight cells) was off from four measured ones by a factor of 12 (from the logarithms' root mean square), within the bar of 30, being about 12 times too low at 100 °C and 19 times too high at 400. Its activation energy was 54% (0.44 eV) over the slope through those four, which misses the bar of 25%, and the other methods' were 46 to 68% over. The search was widened after the first comparison, in which HSE06 had a factor of 14 and 61%. The four are from one study, by way of a later paper's figure, of films rich in H whose ratio we took to be 1:1:1, and don't lie on one line: deuterium's slope up to 200 °C is 0.89 eV, and H's from 300 °C is 1.29. In crystalline ZnO, where we set no bar as measured slopes disagree, HSE06's diffusivity at 300 °C was about 85 times two measured ones, which traps may lower. Models of films' anneals and transistors' drift that were built on like calculations have missed their tests against measurements."], "members": [{"member": "cell 1, site 111", "note": "Its own metals are In2. In r²SCAN it would probably ionise first.", "DD-PBE0": 1.27}, {"member": "cell 3, site 83", "note": "Its own metals are In2. In r²SCAN it would probably ionise first.", "DD-PBE0": 0.95, "HISS": 0.86, "HSE06, relaxed": 1.01}]}, {"quantity": "the barrier of the lowest hop found at charge −1 (H moves among the metals), in eV", "methods_and_checks": ["Plane-wave PAW DFT, in periodic amorphous cells of 52 to 72 metal atoms that a learned potential quenched and r²SCAN relaxed. r²SCAN found the structures, and the hybrids are single points there. DD-PBE0 has 1/ε∞ of exact exchange, and HISS is a double range-separated hybrid. \"HSE06, relaxed\" is no single point, but has each structure converged again in HSE06. At each charge DFT relaxed starting structures about the site, and for a full shell that stayed there a learned potential proposed more. The lowest form at the site was taken, which needn't be the lowest in the cell. Where hops were searched, it then settled, step by step, into any lower minimum that it reaches with its electrons kept, either over less than 0.2 eV or, if that minimum is no hop away, by a way no higher than its lowest hop. Values are for the settled form unless they say otherwise. H was searched throughout one sphere, of radius 3.5 Å about an O, so its forms lie at different places. At +1 it's a hydroxyl. At −1 it was searched as H⁻ on metal, and separately as a hydroxyl beside two electrons that metals trap within 4.2 Å of the H, and a level takes the lower of those in each method unless it says otherwise. That second search mostly began by drawing two metals together as the O between them made way, or by making room for a lone pair on any Sn, Sb or Ge. It had no learned potential, hops or settling, so how fast its form arises is unknown, and charge 0 wasn't started from it. A hop moves an O or H by over 1.5 Å to another site, or changes what an H is bonded to. It keeps any trapped electrons at every minimum and saddle on its way, and in r²SCAN has a barrier back of at least 0.15 eV. Its barrier is r²SCAN's highest saddle over the start, with no zero-point energy or correction for images. Where it has several, those within 0.1 eV of that one were tested too, and some lower ones, as where its prefactor is large. Its rate adds the waiting time over any of them that lengthens the wait by a quarter or more in some method. An untested one may still be the slowest. A rate is along that one way, and counts no time in any minimum but the start. A hop's end may fall further. A single hop may be undone, so these aren't the activation energies of diffusion. A hop is a site's lowest of its sort in r²SCAN, even where the defect would sooner ionise. A site has no value where none of that sort was converged, and may have none where its search suggests a lower one, so those that have one needn't be typical. Nor has it one in a method in which the hop is shallow, with a filled level at its start or a counted saddle over the conduction edge or within 0.3 eV of it. A random sample of defects was repeated, across some tens of amorphous oxides of In or Sn with various other cations. Against the RPA at the same structures, 227 barriers differed by 14% of their mean in r²SCAN, 8% in HSE06, 7% in DD-PBE0 and 18% in HISS (root mean squares). On average r²SCAN's were 7% lower, and HISS's 7% higher. The following tests are of the same methods in amorphous In–Ga–Zn oxides, and not in this film. Converged again in cells eight times as large, in r²SCAN at the lower cutoff, 61 barriers moved by 0.10 eV (root mean square; 12% of their mean), and most where the defect rearranges the film widely. Nine more had saddles whose filled level lay over r²SCAN's conduction edge or within 0.3 eV of it, and at least four of those ionised. Even with their electrons kept at the defect, the nine fell by 25% on average (17% in HSE06 at those structures), and two by over 75%. Nothing that this method gives for defects in this film has been checked against measurements. Against six measured amorphous oxides with Sn or Mg, HSE06's gaps were on average 31% too narrow, and HISS's and DD-PBE0's 12 and 15% off (root mean squares). What follows is of the same method in oxides of In, Ga and Zn alone. We found no measurement of single hops in a film, or of H⁻'s, so only H⁺'s long-range diffusion was tested. For H⁺ in crystalline In₂O₃, HSE06's diffusivity at 450 °C was 6 times the measured one, within our bar of 30 times, but its activation energy was 44% (0.21 eV) too high, which misses our bar of 25%. In amorphous InGaZnO₄, HSE06's diffusivity (a geometric mean of eight cells) was off from four measured ones by a factor of 12 (from the logarithms' root mean square), within the bar of 30, being about 12 times too low at 100 °C and 19 times too high at 400. Its activation energy was 54% (0.44 eV) over the slope through those four, which misses the bar of 25%, and the other methods' were 46 to 68% over. The search was widened after the first comparison, in which HSE06 had a factor of 14 and 61%. The four are from one study, by way of a later paper's figure, of films rich in H whose ratio we took to be 1:1:1, and don't lie on one line: deuterium's slope up to 200 °C is 0.89 eV, and H's from 300 °C is 1.29. In crystalline ZnO, where we set no bar as measured slopes disagree, HSE06's diffusivity at 300 °C was about 85 times two measured ones, which traps may lower. Models of films' anneals and transistors' drift that were built on like calculations have missed their tests against measurements."], "members": [{"member": "cell 1, site 68", "note": "Its own metals are In.", "r²SCAN": 0.47, "HSE06": 0.58, "DD-PBE0": 0.6, "HISS": 0.7, "HSE06, relaxed": 0.61}, {"member": "cell 2, site 101", "note": "Its own metals are In.", "r²SCAN": 0.73, "HSE06": 0.66, "DD-PBE0": 0.66, "HISS": 0.66, "HSE06, relaxed": 0.67}, {"member": "cell 2, site 64", "note": "Its own metals are In. In r²SCAN it would probably ionise first.", "r²SCAN": 0.36, "HSE06": 0.48, "DD-PBE0": 0.49, "HISS": 0.55, "HSE06, relaxed": 0.51}, {"member": "cell 2, site 80", "note": "Its own metals are In. In r²SCAN it would probably ionise first.", "r²SCAN": 0.98, "HSE06": 0.86, "DD-PBE0": 0.85, "HISS": 0.76, "HSE06, relaxed": 0.85}, {"member": "cell 3, site 75", "note": "Its own metals are In2.", "r²SCAN": 0.61, "HSE06": 0.66, "DD-PBE0": 0.68, "HISS": 0.81, "HSE06, relaxed": 0.67}, {"member": "cell 3, site 82", "note": "Its own metals are In2.", "r²SCAN": 0.89, "HSE06": 0.79, "DD-PBE0": 0.79, "HISS": 0.75, "HSE06, relaxed": 0.8}, {"member": "cell 4, site 76", "note": "Its own metals are In. In r²SCAN it would probably ionise first.", "r²SCAN": 0.68, "HSE06": 0.65, "DD-PBE0": 0.66, "HISS": 0.68, "HSE06, relaxed": 0.62}, {"member": "cell 4, site 80", "note": "Its own metals are In2. In r²SCAN it would probably ionise first.", "r²SCAN": 0.91, "HSE06": 0.78, "DD-PBE0": 0.76, "HISS": 0.68, "HSE06, relaxed": 0.81}, {"member": "cell 5, site 101", "note": "Its own metals are In2.", "r²SCAN": 0.96, "HSE06": 0.95, "DD-PBE0": 0.96, "HISS": 1.05, "HSE06, relaxed": 0.95}, {"member": "cell 5, site 129", "note": "Its own metals are In2.", "r²SCAN": 0.31, "HSE06": 0.33, "DD-PBE0": 0.33, "HISS": 0.34}, {"member": "cell 5, site 87", "note": "Its own metals are In.", "r²SCAN": 0.51, "HSE06": 0.55, "DD-PBE0": 0.55, "HISS": 0.59, "HSE06, relaxed": 0.55}, {"member": "cell 6, site 103", "note": "Its own metals are In. In r²SCAN it would probably ionise first.", "r²SCAN": 1.26, "HSE06": 1.38, "DD-PBE0": 1.42, "HISS": 1.6, "HSE06, relaxed": 1.38}, {"member": "cell 6, site 119", "note": "Its own metals are In.", "r²SCAN": 0.89, "HSE06": 0.84, "DD-PBE0": 0.83, "HISS": 0.79, "HSE06, relaxed": 0.84}, {"member": "cell 6, site 98", "note": "Its own metals are In2.", "r²SCAN": 0.7, "HSE06": 0.7, "DD-PBE0": 0.71, "HISS": 0.78}], "agreement": {"margin": 0.05, "all methods": {"on_each_member's_sign": {"agree": 14, "disagree": 0}, "on_each_pair's_order": {"agree": 60, "disagree": 5, "too_close_to_tell": 26}}, "HSE06 against r²SCAN": {"on_each_member's_sign": {"agree": 14, "disagree": 0}, "on_each_pair's_order": {"agree": 77, "disagree": 0, "too_close_to_tell": 14}, "mean_difference": -0.00357, "mean_absolute_difference_as_percent_of_the_mean_size": 9.5, "mean_absolute_difference_in_changes_between_members_as_percent_of_their_mean_size": 32.5}, "DD-PBE0 against r²SCAN": {"on_each_member's_sign": {"agree": 14, "disagree": 0}, "on_each_pair's_order": {"agree": 76, "disagree": 0, "too_close_to_tell": 15}, "mean_difference": 0.00214, "mean_absolute_difference_as_percent_of_the_mean_size": 10.6, "mean_absolute_difference_in_changes_between_members_as_percent_of_their_mean_size": 37.2}, "HISS against r²SCAN": {"on_each_member's_sign": {"agree": 14, "disagree": 0}, "on_each_pair's_order": {"agree": 61, "disagree": 5, "too_close_to_tell": 25}, "mean_difference": 0.0343, "mean_absolute_difference_as_percent_of_the_mean_size": 19.5, "mean_absolute_difference_in_changes_between_members_as_percent_of_their_mean_size": 65.2}, "HSE06, relaxed against r²SCAN": {"on_each_member's_sign": {"agree": 12, "disagree": 0}, "on_each_pair's_order": {"agree": 52, "disagree": 0, "too_close_to_tell": 14}, "mean_difference": 0.000833, "mean_absolute_difference_as_percent_of_the_mean_size": 10.9, "mean_absolute_difference_in_changes_between_members_as_percent_of_their_mean_size": 38.4}}}, {"quantity": "the barrier of the lowest hop found at charge −1 (from H on metal to a hydroxyl), in eV", "methods_and_checks": ["Plane-wave PAW DFT, in periodic amorphous cells of 52 to 72 metal atoms that a learned potential quenched and r²SCAN relaxed. r²SCAN found the structures, and the hybrids are single points there. DD-PBE0 has 1/ε∞ of exact exchange, and HISS is a double range-separated hybrid. \"HSE06, relaxed\" is no single point, but has each structure converged again in HSE06. At each charge DFT relaxed starting structures about the site, and for a full shell that stayed there a learned potential proposed more. The lowest form at the site was taken, which needn't be the lowest in the cell. Where hops were searched, it then settled, step by step, into any lower minimum that it reaches with its electrons kept, either over less than 0.2 eV or, if that minimum is no hop away, by a way no higher than its lowest hop. Values are for the settled form unless they say otherwise. H was searched throughout one sphere, of radius 3.5 Å about an O, so its forms lie at different places. At +1 it's a hydroxyl. At −1 it was searched as H⁻ on metal, and separately as a hydroxyl beside two electrons that metals trap within 4.2 Å of the H, and a level takes the lower of those in each method unless it says otherwise. That second search mostly began by drawing two metals together as the O between them made way, or by making room for a lone pair on any Sn, Sb or Ge. It had no learned potential, hops or settling, so how fast its form arises is unknown, and charge 0 wasn't started from it. A hop moves an O or H by over 1.5 Å to another site, or changes what an H is bonded to. It keeps any trapped electrons at every minimum and saddle on its way, and in r²SCAN has a barrier back of at least 0.15 eV. Its barrier is r²SCAN's highest saddle over the start, with no zero-point energy or correction for images. Where it has several, those within 0.1 eV of that one were tested too, and some lower ones, as where its prefactor is large. Its rate adds the waiting time over any of them that lengthens the wait by a quarter or more in some method. An untested one may still be the slowest. A rate is along that one way, and counts no time in any minimum but the start. A hop's end may fall further. A single hop may be undone, so these aren't the activation energies of diffusion. A hop is a site's lowest of its sort in r²SCAN, even where the defect would sooner ionise. A site has no value where none of that sort was converged, and may have none where its search suggests a lower one, so those that have one needn't be typical. Nor has it one in a method in which the hop is shallow, with a filled level at its start or a counted saddle over the conduction edge or within 0.3 eV of it. A random sample of defects was repeated, across some tens of amorphous oxides of In or Sn with various other cations. Against the RPA at the same structures, 227 barriers differed by 14% of their mean in r²SCAN, 8% in HSE06, 7% in DD-PBE0 and 18% in HISS (root mean squares). On average r²SCAN's were 7% lower, and HISS's 7% higher. The following tests are of the same methods in amorphous In–Ga–Zn oxides, and not in this film. Converged again in cells eight times as large, in r²SCAN at the lower cutoff, 61 barriers moved by 0.10 eV (root mean square; 12% of their mean), and most where the defect rearranges the film widely. Nine more had saddles whose filled level lay over r²SCAN's conduction edge or within 0.3 eV of it, and at least four of those ionised. Even with their electrons kept at the defect, the nine fell by 25% on average (17% in HSE06 at those structures), and two by over 75%. Nothing that this method gives for defects in this film has been checked against measurements. Against six measured amorphous oxides with Sn or Mg, HSE06's gaps were on average 31% too narrow, and HISS's and DD-PBE0's 12 and 15% off (root mean squares). What follows is of the same method in oxides of In, Ga and Zn alone. We found no measurement of single hops in a film, or of H⁻'s, so only H⁺'s long-range diffusion was tested. For H⁺ in crystalline In₂O₃, HSE06's diffusivity at 450 °C was 6 times the measured one, within our bar of 30 times, but its activation energy was 44% (0.21 eV) too high, which misses our bar of 25%. In amorphous InGaZnO₄, HSE06's diffusivity (a geometric mean of eight cells) was off from four measured ones by a factor of 12 (from the logarithms' root mean square), within the bar of 30, being about 12 times too low at 100 °C and 19 times too high at 400. Its activation energy was 54% (0.44 eV) over the slope through those four, which misses the bar of 25%, and the other methods' were 46 to 68% over. The search was widened after the first comparison, in which HSE06 had a factor of 14 and 61%. The four are from one study, by way of a later paper's figure, of films rich in H whose ratio we took to be 1:1:1, and don't lie on one line: deuterium's slope up to 200 °C is 0.89 eV, and H's from 300 °C is 1.29. In crystalline ZnO, where we set no bar as measured slopes disagree, HSE06's diffusivity at 300 °C was about 85 times two measured ones, which traps may lower. Models of films' anneals and transistors' drift that were built on like calculations have missed their tests against measurements."], "members": [{"member": "cell 2, site 64", "note": "Its own metals are In. In r²SCAN it would probably ionise first.", "HSE06": 0.32, "DD-PBE0": 0.34, "HISS": 0.42, "HSE06, relaxed": 0.35}, {"member": "cell 2, site 80", "note": "Its own metals are In. In r²SCAN it would probably ionise first.", "r²SCAN": 0.99, "HSE06": 0.98, "DD-PBE0": 1.01, "HISS": 1.09, "HSE06, relaxed": 0.97}, {"member": "cell 3, site 82", "note": "Its own metals are In2.", "HSE06": 1.54, "DD-PBE0": 1.6, "HISS": 1.79, "HSE06, relaxed": 1.54}, {"member": "cell 4, site 76", "note": "Its own metals are In. In r²SCAN it would probably ionise first.", "HSE06": 0.82, "DD-PBE0": 0.88, "HISS": 1.11, "HSE06, relaxed": 0.81}, {"member": "cell 5, site 101", "note": "Its own metals are In2.", "r²SCAN": 1.13, "HSE06": 1.2, "DD-PBE0": 1.25, "HISS": 1.48, "HSE06, relaxed": 1.2}, {"member": "cell 5, site 129", "note": "Its own metals are In2.", "r²SCAN": 0.68, "HSE06": 0.71, "DD-PBE0": 0.73, "HISS": 0.83, "HSE06, relaxed": 0.71}], "agreement": {"margin": 0.05, "all methods": {"on_each_member's_sign": {"agree": 6, "disagree": 0}, "on_each_pair's_order": {"agree": 14, "disagree": 0, "too_close_to_tell": 1}}, "DD-PBE0 against HSE06": {"on_each_member's_sign": {"agree": 6, "disagree": 0}, "on_each_pair's_order": {"agree": 15, "disagree": 0}, "mean_difference": 0.04, "mean_absolute_difference_as_percent_of_the_mean_size": 4.3, "mean_absolute_difference_in_changes_between_members_as_percent_of_their_mean_size": 4.4}, "HISS against HSE06": {"on_each_member's_sign": {"agree": 6, "disagree": 0}, "on_each_pair's_order": {"agree": 14, "disagree": 0, "too_close_to_tell": 1}, "mean_difference": 0.192, "mean_absolute_difference_as_percent_of_the_mean_size": 20.6, "mean_absolute_difference_in_changes_between_members_as_percent_of_their_mean_size": 20.6}, "HSE06, relaxed against HSE06": {"on_each_member's_sign": {"agree": 6, "disagree": 0}, "on_each_pair's_order": {"agree": 15, "disagree": 0}, "mean_difference": 0.00167, "mean_absolute_difference_as_percent_of_the_mean_size": 0.9, "mean_absolute_difference_in_changes_between_members_as_percent_of_their_mean_size": 3.0}, "r²SCAN against HSE06": {"on_each_member's_sign": {"agree": 3, "disagree": 0}, "on_each_pair's_order": {"agree": 3, "disagree": 0}, "mean_difference": -0.03, "mean_absolute_difference_as_percent_of_the_mean_size": 3.8, "mean_absolute_difference_in_changes_between_members_as_percent_of_their_mean_size": 16.3}}}]}